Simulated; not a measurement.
{"material": "amorphous SiO₂/largely crystalline HfO₂ with an oxide layer of 50% B and 50% P", "family": "dipole layers between amorphous silica and largely crystalline hafnia", "design": {"dopant": "P", "codopant": "B", "share": 50}, "added_cations_1e14_per_cm2": {"B": 3.63, "P": 3.63}, "method": "Learned potentials made this structure. NEP89 quenched the two films, and PET-MAD relaxed them, and then, with every mass set to 25 u, melted the middle of the stack at 5000 K, held it at 3200 K for 4.5 ps, cooled it to 1400 K in 9 ps and then to 100 K, and relaxed it. r²SCAN at 500 eV (PAW, Γ point, dipole correction) then relaxed it for up to 12 steps, towards 0.12 eV/Å. Atoms tagged 0 stayed where the potentials put them, and those tagged 2 moved as one body. The undoped stacks' and crystalline oxides' values were calculated beforehand in the DFT code, with the same PAW files. A threshold shift is the vacuum step of a blank, which is the same stack with a layer of HfO₂, less this stack's. In trials with P alone, no chain of bonds joined the silica to the hafnia in 3 of 16 cells. The shift of such a cell is that of two separate faces with the oxide between them, and not of a bonded gate stack.", "check_against_measurements": "This method missed its check: for six elements, differences between mean shifts were 0.32 V off, where 0.25 was allowed and predicting no change gives 0.44. That supports a large change's direction, and not its size. The other quantities are unchecked. No measured shift was compared for B. No measured shift was compared for P.", "limits": "There is no silicon channel, gate metal or fixed charge, and the layer was put at the interface by hand. The potentials have no explicit long-range electrostatics. PET-MAD's energies favour large dipoles more than r²SCAN's do, so it probably exaggerates differences between layers. The slab's free faces can set its gap. The melt's height is fixed by an assumed volume for each oxide, which the added thickness mostly repeats.", "note": "This is one small glass. Its step scatters from glass to glass by 0.6 to 1.2 V, depending on the layer, so only the mean of many is a prediction. A state's shares are as the DFT code divides it among the atoms, and another division would give other shares.", "zero_of_the_shifts": "The blank only adds HfO₂ to HfO₂, which should shift nothing, yet its vacuum step lies 0.26 ± 0.05 V from that of the stack with no layer, for an unknown cause. So the zero of these shifts is unsure by about that much, and those from the blank were mostly more negative than the measured ones.", "threshold_shift_of_all_cells_V": {"mean": -0.343, "standard_error": 0.113, "cells": 126, "mean_from_the_stack_with_no_layer": -0.078}, "r2SCAN": {"vacuum_step_hafnia_less_silica_eV": -1.194, "slab_gap_eV": 3.904, "highest_filled_state_shares": {"O": 0.95, "Si": 0.0, "Hf": 0.05, "B": 0.0, "P": 0.0}, "lowest_empty_state_shares": {"O": 0.45, "Si": 0.0, "Hf": 0.55, "B": 0.0, "P": 0.0}, "threshold_shift_V": -0.399, "largest_force_left_eV_per_angstrom": 0.868, "dopants": {"B": {"effective_coordination_number": 2.64, "oxygen_bond_angstrom": 1.341, "share_of_its_oxygens_on_Si": 0.3, "share_of_its_oxygens_on_Hf": 0.4}, "P": {"effective_coordination_number": 3.96, "oxygen_bond_angstrom": 1.532, "share_of_its_oxygens_on_Si": 0.19, "share_of_its_oxygens_on_Hf": 0.69}}, "Si_O_Si_bridges": 45, "oxygens_on_one_Si": 6, "O_O_bonds": 0}, "structure_from_the_learned_potentials": {"cell_angstrom": [10.5, 10.5, 30.0], "elements": "O O O Si O O Si O O Si Si Si O O Si Si O Si O Si O Si Si Si O O Si O Si O O O Si Si O O Si O O Si O O Si O O O O O O O O O O Si O Si Si O O Si O O O O O O O O Si O O O O O O O Hf Hf Hf Hf Hf Hf O Hf O Hf O O O O Hf O Hf O O O Hf O O Hf O O O O O O Hf Hf O O O O Hf Hf O O O O O O O O O O Hf O O O O O Hf Hf Hf Hf O Hf O Hf O O O O O Hf B P O O O O P P P O O O O O O B O O B B O O O O", "tags": "100100001000001110111101111100100010100001000010111100110001100001110101211222212111111212221122221122111111212121212111212221212211222212121221111111111111111111111111", "positions_angstrom": [[0.089, 2.04, 11.589], [1.394, 6.51, 7.696], [8.62, 4.161, 5.439], [0.5, 6.343, 11.193], [8.257, 10.079, 8.978], [5.277, 7.773, 5.91], [3.845, 8.242, 6.478], [9.301, 0.424, 6.877], [5.302, 8.063, 10.572], [4.896, 7.31, 9.189], [1.675, 0.043, 9.064], [8.517, 4.153, 8.567], [9.757, 8.275, 7.61], [2.667, 0.768, 8.027], [8.378, 10.123, 10.612], [7.106, 2.444, 11.273], [5.825, 2.301, 12.235], [6.628, 7.547, 6.764], [4.185, 5.92, 9.709], [0.268, 2.042, 13.208], [4.138, 1.923, 10.24], [6.438, 7.86, 11.747], [4.367, 3.67, 6.481], [2.413, 6.865, 13.236], [9.931, 9.947, 11.078], [8.28, 5.101, 9.805], [8.214, 5.233, 11.398], [1.737, 5.351, 10.773], [2.022, 5.938, 6.313], [6.277, 7.185, 8.331], [7.576, 8.949, 11.367], [3.202, 4.806, 6.347], [3.911, 0.792, 7.017], [8.727, 9.536, 7.528], [6.523, 2.736, 9.768], [3.847, 7.892, 8.082], [0.601, 0.444, 11.554], [3.892, 2.138, 6.058], [4.679, 3.568, 8.071], [0.535, 7.675, 8.416], [0.061, 2.708, 6.607], [7.916, 3.71, 11.879], [7.195, 4.681, 6.109], [7.486, 8.92, 6.696], [1.434, 8.998, 8.66], [0.747, 5.16, 5.597], [7.06, 5.562, 14.675], [3.81, 9.864, 6.236], [0.052, 7.154, 9.879], [7.9, 1.051, 11.202], [5.809, 8.095, 13.224], [3.538, 1.767, 13.018], [7.202, 4.192, 7.647], [10.064, 4.243, 6.258], [9.718, 5.626, 11.876], [3.357, 5.426, 11.004], [5.148, 2.332, 8.999], [7.341, 6.294, 6.048], [0.371, 0.977, 8.863], [4.289, 2.482, 11.765], [1.926, 0.14, 10.67], [2.702, 7.331, 5.724], [9.688, 4.899, 7.71], [8.979, 2.593, 8.683], [5.714, 4.137, 5.631], [1.098, 7.279, 12.405], [3.852, 4.031, 11.622], [7.108, 6.37, 11.722], [9.943, 1.676, 7.732], [3.586, 6.515, 12.196], [5.21, 1.019, 8.012], [2.865, 7.986, 14.285], [9.943, 0.873, 24.561], [10.024, 4.588, 20.934], [7.622, 10.484, 17.767], [1.194, 3.266, 22.546], [2.946, 4.683, 23.027], [1.194, 2.02, 24.133], [8.199, 7.265, 24.136], [9.094, 9.182, 16.94], [6.446, 4.684, 23.026], [7.446, 7.411, 20.829], [7.739, 7.844, 16.469], [8.291, 3.763, 20.243], [9.497, 2.056, 20.136], [1.018, 9.354, 20.08], [5.177, 9.204, 18.087], [8.205, 8.514, 22.554], [0.977, 3.916, 18.867], [1.195, 5.794, 22.746], [9.946, 9.929, 23.039], [1.197, 8.515, 22.553], [8.466, 0.302, 19.724], [7.946, 7.692, 19.031], [9.95, 8.561, 24.516], [2.945, 8.563, 24.509], [8.195, 2.018, 24.131], [2.943, 3.316, 24.502], [6.989, 2.056, 19.815], [6.048, 0.56, 16.392], [9.944, 3.314, 24.507], [4.694, 0.545, 22.743], [0.344, 7.439, 20.288], [6.783, 9.64, 20.772], [6.774, 5.206, 20.811], [2.666, 4.45, 20.9], [4.681, 5.453, 19.88], [0.999, 2.686, 20.462], [4.697, 5.798, 22.738], [4.574, 1.336, 15.189], [6.443, 3.314, 24.497], [4.766, 0.918, 19.936], [2.943, 9.931, 23.036], [6.28, 7.528, 17.752], [2.95, 6.12, 24.555], [6.193, 9.591, 15.052], [8.197, 0.541, 22.747], [1.445, 4.054, 16.025], [9.759, 9.923, 21.003], [2.955, 9.473, 20.847], [2.945, 0.875, 24.558], [7.465, 1.733, 15.552], [1.193, 0.543, 22.748], [4.692, 3.271, 22.543], [6.444, 9.932, 23.035], [9.94, 9.882, 18.605], [6.447, 6.121, 24.554], [1.496, 0.957, 19.924], [8.201, 3.266, 22.545], [8.198, 5.794, 22.743], [10.252, 4.301, 17.273], [4.765, 9.382, 20.074], [4.693, 2.021, 24.127], [4.698, 7.267, 24.133], [9.946, 6.119, 24.559], [9.946, 4.681, 23.031], [5.569, 7.419, 20.179], [1.197, 7.266, 24.138], [3.457, 3.391, 14.737], [6.448, 8.563, 24.507], [3.099, 6.581, 19.588], [4.696, 8.52, 22.551], [6.442, 0.874, 24.556], [1.338, 5.802, 19.947], [8.153, 5.471, 15.228], [8.98, 1.606, 15.511], [9.674, 2.438, 16.578], [1.832, 8.642, 18.285], [4.894, 7.713, 15.489], [1.214, 3.281, 13.644], [5.49, 2.086, 19.296], [2.072, 4.054, 14.68], [1.433, 7.611, 17.253], [5.442, 5.795, 18.102], [4.897, 3.427, 19.629], [9.416, 2.153, 14.104], [0.346, 8.166, 16.34], [0.909, 6.258, 17.824], [8.683, 4.42, 18.473], [5.69, 8.474, 14.527], [2.16, 5.49, 14.134], [9.321, 5.291, 15.756], [3.531, 7.668, 15.442], [3.903, 2.073, 14.33], [5.487, 1.898, 17.787], [2.793, 7.246, 16.527], [0.866, 0.504, 13.196], [9.41, 0.14, 15.564]]}, "structure_after_r2SCAN": {"cell_angstrom": [10.5, 10.5, 30.0], "elements": "O O O Si O O Si O O Si Si Si O O Si Si O Si O Si O Si Si Si O O Si O Si O O O Si Si O O Si O O Si O O Si O O O O O O O O O O Si O Si Si O O Si O O O O O O O O Si O O O O O O O Hf Hf Hf Hf Hf Hf O Hf O Hf O O O O Hf O Hf O O O Hf O O Hf O O O O O O Hf Hf O O O O Hf Hf O O O O O O O O O O Hf O O O O O Hf Hf Hf Hf O Hf O Hf O O O O O Hf B P O O O O P P P O O O O O O B O O B B O O O O", "tags": "100100001000001110111101111100100010100001000010111100110001100001110101211222212111111212221122221122111111212121212111212221212211222212121221111111111111111111111111", "positions_angstrom": [[0.08, 2.157, 11.462], [1.394, 6.51, 7.696], [8.62, 4.161, 5.439], [0.488, 6.316, 11.155], [8.257, 10.079, 8.978], [5.277, 7.773, 5.91], [3.845, 8.242, 6.478], [9.301, 0.424, 6.877], [5.238, 8.165, 10.525], [4.896, 7.31, 9.189], [1.675, 0.043, 9.064], [8.517, 4.153, 8.567], [9.757, 8.275, 7.61], [2.667, 0.768, 8.027], [8.388, 10.138, 10.605], [7.065, 2.42, 11.283], [5.756, 2.235, 12.212], [6.628, 7.547, 6.764], [4.208, 5.911, 9.678], [0.228, 2.256, 13.08], [4.087, 1.934, 10.189], [6.426, 7.887, 11.633], [4.367, 3.67, 6.481], [2.445, 6.954, 13.14], [9.937, 10.011, 11.091], [8.324, 4.994, 9.88], [8.155, 5.231, 11.502], [1.74, 5.339, 10.735], [2.022, 5.938, 6.313], [6.277, 7.185, 8.331], [7.608, 8.934, 11.317], [3.202, 4.806, 6.347], [3.911, 0.792, 7.017], [8.727, 9.536, 7.528], [6.508, 2.712, 9.773], [3.847, 7.892, 8.082], [0.584, 0.552, 11.526], [3.892, 2.138, 6.058], [4.679, 3.568, 8.071], [0.535, 7.675, 8.416], [0.061, 2.708, 6.607], [7.844, 3.675, 11.901], [7.195, 4.681, 6.109], [7.486, 8.92, 6.696], [1.434, 8.998, 8.66], [0.747, 5.16, 5.597], [7.937, 5.578, 13.548], [3.81, 9.864, 6.236], [0.04, 7.15, 9.861], [7.873, 1.039, 11.218], [5.87, 8.12, 13.144], [3.409, 1.781, 12.91], [7.202, 4.192, 7.647], [10.064, 4.243, 6.258], [9.723, 5.609, 11.846], [3.359, 5.421, 10.956], [5.148, 2.332, 8.999], [7.341, 6.294, 6.048], [0.371, 0.977, 8.863], [4.243, 2.478, 11.706], [1.915, 0.174, 10.674], [2.702, 7.331, 5.724], [9.688, 4.899, 7.71], [8.979, 2.593, 8.683], [5.714, 4.137, 5.631], [1.094, 7.284, 12.343], [3.88, 4.047, 11.586], [6.98, 6.387, 11.421], [9.943, 1.676, 7.732], [3.599, 6.535, 12.118], [5.21, 1.019, 8.012], [2.95, 8.174, 14.046], [9.912, 1.385, 24.223], [9.982, 5.089, 20.605], [7.558, 10.801, 17.534], [1.162, 3.778, 22.208], [2.915, 5.195, 22.689], [1.162, 2.532, 23.795], [8.168, 7.777, 23.798], [8.993, 9.441, 16.763], [6.414, 5.196, 22.688], [7.455, 7.961, 20.461], [7.651, 8.075, 16.173], [8.253, 4.261, 19.922], [9.466, 2.558, 19.811], [0.974, 9.823, 19.769], [5.128, 9.723, 17.702], [8.174, 9.026, 22.216], [0.964, 4.362, 18.586], [1.164, 6.306, 22.408], [9.915, 10.441, 22.701], [1.166, 9.027, 22.215], [8.453, 0.782, 19.389], [7.979, 8.231, 18.666], [9.918, 9.073, 24.178], [2.914, 9.075, 24.171], [8.164, 2.53, 23.793], [2.912, 3.828, 24.164], [6.97, 2.548, 19.471], [5.897, 0.763, 16.228], [9.913, 3.826, 24.169], [4.663, 1.057, 22.405], [0.275, 7.91, 19.972], [6.75, 10.097, 20.438], [6.732, 5.708, 20.477], [2.688, 4.953, 20.576], [4.62, 5.907, 19.607], [0.964, 3.131, 20.158], [4.665, 6.31, 22.4], [4.296, 1.328, 15.12], [6.411, 3.826, 24.159], [4.77, 1.372, 19.587], [2.912, 10.443, 22.698], [6.163, 7.926, 17.444], [2.918, 6.632, 24.217], [6.221, 9.875, 14.78], [8.166, 1.053, 22.409], [1.438, 4.048, 15.893], [9.712, 10.405, 20.683], [2.926, 9.983, 20.518], [2.913, 1.387, 24.22], [7.329, 1.965, 15.307], [1.161, 1.055, 22.41], [4.661, 3.783, 22.205], [6.413, 10.444, 22.697], [9.92, 10.335, 18.309], [6.415, 6.633, 24.216], [1.436, 1.42, 19.585], [8.169, 3.778, 22.207], [8.166, 6.306, 22.405], [10.231, 4.62, 17.02], [4.717, 9.853, 19.74], [4.662, 2.533, 23.789], [4.667, 7.779, 23.795], [9.914, 6.631, 24.221], [9.915, 5.193, 22.693], [5.58, 7.914, 19.741], [1.165, 7.778, 23.8], [3.444, 3.479, 14.557], [6.416, 9.075, 24.169], [3.074, 7.11, 19.346], [4.665, 9.032, 22.213], [6.411, 1.386, 24.218], [1.306, 6.289, 19.664], [8.81, 5.664, 14.429], [8.842, 1.901, 15.348], [9.44, 2.81, 16.429], [1.788, 9.092, 17.999], [4.921, 8.02, 15.379], [1.205, 3.517, 13.445], [5.474, 2.56, 18.941], [2.076, 4.173, 14.557], [1.397, 8.031, 16.996], [5.338, 6.206, 17.793], [4.853, 3.882, 19.295], [9.391, 2.46, 13.978], [0.294, 8.54, 16.082], [0.903, 6.67, 17.572], [8.657, 4.941, 18.156], [5.75, 8.711, 14.355], [2.24, 5.653, 14.164], [9.736, 5.678, 15.323], [3.555, 7.972, 15.25], [3.744, 2.103, 14.214], [5.489, 2.356, 17.44], [2.776, 7.664, 16.327], [0.807, 0.714, 13.17], [9.332, 0.459, 15.446]]}, "run_times": ["melt and quench of 2 cells with the learned potential PET-MAD, 64 runs (168 atoms): 2,124 to 6,098 s each on 4 vCPUs (AMD EPYC, Intel Xeon).", "r²SCAN relaxation, 128 runs (168 atoms): 118 to 1,279 s each on 16 vCPUs (AMD EPYC, Intel Xeon).", "HSE06 single point, 4 runs (168 atoms): 417 to 1,063 s each on 16 vCPUs (AMD EPYC, Intel Xeon)."]}